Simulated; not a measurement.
{"material": "amorphous Ga₂Sn₂O₇ on monolayer WSe₂", "family": "amorphous insulators on monolayer channels", "design": {"channel": "WSe2", "host": "Ga", "guest": "Sn", "share": 0.5, "nitrogen": 0}, "what": "one periodic stack of amorphous Ga₂Sn₂O₇ and monolayer WSe₂, with two interfaces", "formula": "Ga24Sn24W12H8O88Se24", "method": "A stack is periodic, with one perfect trigonal prismatic sheet of 12 formula units between the two faces of a film of the insulator. The film was melted and quenched alone by the learned potential PET-MAD, with every mass set to 25 u, and four hydrogens on each face, which extra anions balance (two H₂O in an oxide). Restraints kept it within 21 Å, the anions apart, and each hydrogen on an anion near its face. That potential, with D3's dispersion, laid the sheet on the film and set the stack's height. Then r²SCAN+rVV10 relaxed its atoms for up to about eight steps at Γ, and r²SCAN at one other k-point lined up the sheet and the film's middle by the potentials at their atoms. The insulator's edges are medians over 6 cells of the glass alone, which PET-MAD quenched and r²SCAN relaxed. They are from PBE0 with 1/ε∞ of exact exchange, in one snapshot of PET-MAD's zero-point and 300 K vibrations. The sheet is cut from the 2H crystal, as r²SCAN+rVV10 relaxes that. Its edges are the free sheet's in HSE06, each moved as spin–orbit coupling moves r²SCAN's. The code is our DFT code, but for the crystal, the spin–orbit shifts and the glass's ε∞, which are VASP's.", "check_against_measurements": {"summary": "This method failed its check, against 20 barriers for holes by photoemission on MoS₂ and WS₂ of one or more layers. A change of insulator was 1.31 eV off (root mean square), where 0.5 was allowed and predicting no change gives 1.28. The values were 1.0 eV off, and the worst, one each of TiO₂ and ZnO, 2.5 eV. Three changes of channel on silica were 0.95 eV off, against 0.57. Six conduction edges by internal photoemission were from 0.4 eV too low to 1.4 eV too high. These figures are from before hydrogen was tethered to the anions in the melt. The channel's gap, which the barrier for electrons subtracts, is unchecked, as are the density, the permittivity and the bonds.", "properties": {}}, "caveats": ["The barriers rest on the dipoles of the film's faces, which the potential and the assumed amount of hydrogen set, and the standard errors leave that out. The potential feels no long-range field, and nothing keeps a film unpolarised. So a stack's barriers are for the film's middle, between faces whose own can differ by 2 eV. An insulator that is grown on a sheet may meet it quite differently, and its screening of the sheet's gap isn't included.", "A stack has a gap if r²SCAN gives it over 0.3 eV at its one k-point. The others are averaged in, and the mean is unsound if they are the majority.", "By our own rule, a cell is partly crystallised if its cations' strongest Bragg peak is over half a perfect crystal's. Glassy ones have 0.15 to 0.4 of it, and some lie between.", "The hybrid's gaps of these glasses can miss those of real films by about 2 eV either way. Silica's is 9.9 eV against a measured 8.9 (Afanas'ev and Stesmans, 2000).", "The quick quench leaves defects in some films, such as molecules of water, or silicon with under four anions."], "this_stack": {"electron_barrier_ev": -1.896, "hole_barrier_ev": 3.511, "r2scan_gap_at_one_k_point_ev": 0.193}, "mean_of_all_stacks": {"electron_barrier_ev": -1.832, "hole_barrier_ev": 3.447, "percent_with_a_gap": 56.25}, "partly_crystallised": false, "strongest_bragg_peak_of_the_cations": 0.22, "closest_pair_across_without_hydrogen": {"atoms": "Se–O", "angstrom": 2.91}, "hydrogens_on_no_anion": 0, "oxygens_with_two_or_more_hydrogens": 1, "quench_ps": 15.3, "structure_from_learned_potential": {"lattice_angstrom": [[11.424, 0.0, 0.0], [-5.712, 9.894, 0.0], [0.0, 0.0, 25.994]], "sites_fractional": [["W", 0.173, 0.6725, 0.0667], ["Se", 0.8408, 0.34, 0.0024], ["Se", 0.8404, 0.3395, 0.1306], ["W", 0.3407, 0.0066, 0.0666], ["Se", 0.0063, 0.6743, 0.0039], ["Se", 0.0073, 0.6726, 0.1311], ["W", 0.1733, 0.1723, 0.0659], ["Se", 0.8412, 0.8401, 0.003], ["Se", 0.839, 0.8394, 0.131], ["W", 0.3399, 0.5068, 0.0658], ["Se", 0.0067, 0.1725, 0.0022], ["Se", 0.0078, 0.1732, 0.1305], ["W", 0.507, 0.8405, 0.0661], ["Se", 0.1727, 0.5056, 0.0027], ["Se", 0.1734, 0.5055, 0.1303], ["W", 0.5073, 0.3391, 0.0655], ["Se", 0.1732, 0.005, 0.0027], ["Se", 0.1749, 0.0079, 0.1309], ["W", 0.6733, 0.6736, 0.0664], ["Se", 0.3398, 0.3393, 0.0017], ["Se", 0.3412, 0.3401, 0.1284], ["W", 0.8401, 0.0066, 0.0667], ["Se", 0.5071, 0.6736, 0.0021], ["Se", 0.5058, 0.6735, 0.1297], ["W", 0.6735, 0.1728, 0.0663], ["Se", 0.3395, 0.8395, 0.0027], ["Se", 0.3402, 0.8395, 0.1306], ["W", 0.841, 0.5063, 0.0666], ["Se", 0.5069, 0.1719, 0.0019], ["Se", 0.5071, 0.174, 0.1303], ["W", 0.007, 0.8402, 0.0676], ["Se", 0.6749, 0.5072, 0.0022], ["Se", 0.6736, 0.5054, 0.1293], ["W", 0.0067, 0.3389, 0.0664], ["Se", 0.6743, 0.0067, 0.0022], ["Se", 0.6731, 0.0064, 0.1305], ["Sn", 0.1393, 0.4354, 0.6773], ["O", 0.2397, 0.4512, 0.504], ["O", 0.1379, 0.9895, 0.8007], ["O", 0.5633, 0.8526, 0.5118], ["O", 0.0122, 0.7082, 0.6065], ["O", 0.6335, 0.7408, 0.4077], ["O", 0.9674, 0.5817, 0.8146], ["Sn", 0.7765, 0.8576, 0.6472], ["O", 0.2307, 0.339, 0.6504], ["O", 0.3769, 0.2103, 0.6378], ["Sn", 0.2813, 0.1951, 0.7936], ["O", 0.5775, 0.7943, 0.6714], ["O", 0.1189, 0.2979, 0.2966], ["Sn", 0.8035, 0.5917, 0.6127], ["O", 0.788, 0.0113, 0.6091], ["O", 0.394, 0.4271, 0.4178], ["O", 0.6068, 0.4454, 0.5966], ["O", 0.6487, 0.6567, 0.3209], ["O", 0.9862, 0.1503, 0.5018], ["O", 0.7601, 0.367, 0.5645], ["O", 0.8562, 0.6328, 0.5289], ["Sn", 0.1955, 0.5807, 0.3063], ["O", 0.1963, 0.4841, 0.3761], ["O", 0.4784, 0.8355, 0.782], ["Sn", 0.0643, 0.7852, 0.7946], ["Sn", 0.429, 0.6341, 0.5193], ["Ga", 0.7636, 0.6977, 0.3764], ["O", 0.0459, 0.1953, 0.4017], ["Sn", 0.7304, 0.3954, 0.3646], ["Ga", 0.6139, 0.8399, 0.741], ["Ga", 0.1899, 0.3759, 0.8294], ["O", 0.0982, 0.1341, 0.5833], ["Ga", 0.8442, 0.1912, 0.7364], ["Sn", 0.4418, 0.0656, 0.6444], ["O", 0.7887, 0.3148, 0.7546], ["O", 0.0375, 0.5591, 0.5079], ["Sn", 0.4545, 0.6089, 0.3756], ["Ga", 0.4004, 0.7154, 0.6455], ["O", 0.2045, 0.236, 0.8553], ["O", 0.557, 0.3026, 0.4827], ["O", 0.0914, 0.5086, 0.74], ["Ga", 0.9144, 0.5071, 0.7425], ["O", 0.5433, 0.2188, 0.3833], ["O", 0.5764, 0.588, 0.5003], ["O", 0.6411, 0.2306, 0.657], ["Ga", 0.3621, 0.4631, 0.2512], ["Sn", 0.6721, 0.5566, 0.2646], ["O", 0.7782, 0.6878, 0.6751], ["O", 0.4912, 0.1084, 0.5685], ["O", 0.2275, 0.7801, 0.8141], ["O", 0.3842, 0.6608, 0.4413], ["Sn", 0.2869, 0.6816, 0.7646], ["O", 0.5439, 0.9581, 0.414], ["O", 0.857, 0.4785, 0.6617], ["O", 0.2047, 0.8779, 0.5367], ["Ga", 0.2311, 0.9889, 0.4806], ["Ga", 0.3714, 0.8376, 0.391], ["Ga", 0.8218, 0.3166, 0.6284], ["O", 0.8198, 0.869, 0.4793], ["O", 0.7565, 0.7409, 0.5862], ["O", 0.1943, 0.6046, 0.635], ["Ga", 0.0972, 0.5673, 0.8525], ["O", 0.4026, 0.0125, 0.4739], ["O", 0.4596, 0.1014, 0.7239], ["O", 0.1925, 0.1241, 0.4707], ["Sn", 0.2196, 0.3105, 0.3645], ["O", 0.2549, 0.5634, 0.8284], ["O", 0.8104, 0.029, 0.4155], ["O", 0.4864, 0.2816, 0.7925], ["O", 0.3843, 0.4577, 0.3219], ["O", 0.1822, 0.1429, 0.726], ["Sn", 0.1909, 0.258, 0.5194], ["O", 0.3174, 0.8001, 0.7028], ["O", 0.5084, 0.4273, 0.6956], ["Ga", 0.5367, 0.4387, 0.4552], ["O", 0.1313, 0.735, 0.309], ["O", 0.6643, 0.3939, 0.2942], ["O", 0.8885, 0.6061, 0.352], ["O", 0.9275, 0.2869, 0.5749], ["O", 0.5512, 0.1165, 0.8279], ["Ga", 0.9253, 0.1194, 0.5693], ["Ga", 0.0464, 0.7113, 0.5353], ["O", 0.8991, 0.8021, 0.7863], ["Sn", 0.1736, 0.5518, 0.4534], ["O", 0.993, 0.3737, 0.4496], ["O", 0.7902, 0.89, 0.7275], ["O", 0.5223, 0.5127, 0.2188], ["O", 0.2976, 0.947, 0.3698], ["Sn", 0.9855, 0.0015, 0.751], ["O", 0.8586, 0.6453, 0.2394], ["Sn", 0.8824, 0.3601, 0.5112], ["O", 0.2386, 0.1505, 0.3596], ["Ga", 0.4479, 0.5122, 0.7397], ["O", 0.0729, 0.8746, 0.4467], ["O", 0.2764, 0.2688, 0.2397], ["O", 0.1294, 0.648, 0.9142], ["O", 0.4149, 0.1685, 0.2767], ["O", 0.035, 0.3748, 0.8598], ["O", 0.4299, 0.5946, 0.5984], ["O", 0.7442, 0.5076, 0.753], ["O", 0.9874, 0.9693, 0.6711], ["O", 0.2896, 0.5694, 0.2439], ["O", 0.939, 0.2824, 0.6751], ["O", 0.0295, 0.706, 0.722], ["Ga", 0.5688, 0.2955, 0.5526], ["O", 0.0104, 0.4825, 0.2767], ["Ga", 0.7577, 0.718, 0.5166], ["Ga", 0.9576, 0.6062, 0.2837], ["O", 0.2317, 0.9562, 0.6499], ["O", 0.4181, 0.8803, 0.6137], ["Sn", 0.0854, 0.7999, 0.3762], ["O", 0.3751, 0.3326, 0.5489], ["O", 0.3444, 0.5807, 0.7091], ["O", 0.6769, 0.0369, 0.7387], ["O", 0.5935, 0.6637, 0.7659], ["O", 0.8224, 0.2914, 0.3631], ["Sn", 0.1761, 0.1077, 0.6491], ["O", 0.7398, 0.2047, 0.4672], ["Ga", 0.6559, 0.894, 0.4463], ["Sn", 0.6142, 0.3221, 0.7227], ["O", 0.6862, 0.5182, 0.41], ["O", 0.9326, 0.8565, 0.3724], ["Sn", 0.4244, 0.4131, 0.621], ["Ga", 0.8817, 0.2152, 0.4113], ["Ga", 0.521, 0.0154, 0.7686], ["O", 0.9651, 0.1601, 0.7727], ["O", 0.3834, 0.7255, 0.3398], ["Sn", 0.1515, 0.7544, 0.6604], ["Sn", 0.4122, 0.9044, 0.536], ["O", 0.3056, 0.383, 0.7755], ["Ga", 0.3782, 0.1257, 0.3454], ["Ga", 0.5658, 0.1329, 0.4404], ["O", 0.2984, 0.7033, 0.5275], ["Sn", 0.978, 0.0078, 0.4355], ["O", 0.188, 0.7169, 0.416], ["Ga", 0.7559, 0.675, 0.7453], ["H", 0.0265, 0.2773, 0.2999], ["H", 0.1909, 0.2392, 0.2593], ["H", 0.51, 0.2384, 0.2749], ["H", 0.3318, 0.2266, 0.2553], ["H", 0.9474, 0.3041, 0.8488], ["H", 0.2167, 0.7286, 0.9127], ["H", 0.6479, 0.1712, 0.8319], ["H", 0.5134, 0.2189, 0.8114]]}, "structure_after_r2scan": {"lattice_angstrom": [[11.424, 0.0, 0.0], [-5.712, 9.894, 0.0], [0.0, 0.0, 25.994]], "sites_fractional": [["W", 0.2037, 0.7521, 0.0654], ["Se", 0.8707, 0.4183, 0.0012], ["Se", 0.8713, 0.4196, 0.13], ["W", 0.3708, 0.0858, 0.0657], ["Se", 0.0378, 0.754, 0.0014], ["Se", 0.0377, 0.752, 0.1301], ["W", 0.2029, 0.2512, 0.0651], ["Se", 0.8712, 0.9193, 0.0016], ["Se", 0.8707, 0.9189, 0.1301], ["W", 0.3717, 0.5867, 0.0656], ["Se", 0.0368, 0.2518, 0.001], ["Se", 0.038, 0.2526, 0.1301], ["W", 0.5374, 0.9186, 0.0658], ["Se", 0.2052, 0.5849, 0.0019], ["Se", 0.2039, 0.5858, 0.1298], ["W", 0.5375, 0.4191, 0.0653], ["Se", 0.2039, 0.0849, 0.0011], ["Se", 0.2041, 0.0858, 0.1299], ["W", 0.7041, 0.7524, 0.0656], ["Se", 0.3704, 0.4191, 0.001], ["Se", 0.3693, 0.4187, 0.1284], ["W", 0.8712, 0.086, 0.0658], ["Se", 0.538, 0.7529, 0.0012], ["Se", 0.5377, 0.752, 0.1304], ["W", 0.704, 0.2526, 0.0659], ["Se", 0.3711, 0.9192, 0.0014], ["Se", 0.3703, 0.9186, 0.1299], ["W", 0.8724, 0.5861, 0.0651], ["Se", 0.5374, 0.2521, 0.0013], ["Se", 0.5371, 0.253, 0.1301], ["W", 0.0378, 0.9192, 0.0659], ["Se", 0.7047, 0.5861, 0.0011], ["Se", 0.7057, 0.5853, 0.1288], ["W", 0.0372, 0.4186, 0.0655], ["Se", 0.7041, 0.0858, 0.0017], ["Se", 0.7041, 0.0857, 0.13], ["Sn", 0.1259, 0.4112, 0.6741], ["O", 0.2362, 0.4304, 0.5036], ["O", 0.1228, 0.9706, 0.7972], ["O", 0.5616, 0.8369, 0.5137], ["O", 0.0045, 0.6929, 0.6011], ["O", 0.6405, 0.7297, 0.412], ["O", 0.9565, 0.5606, 0.8069], ["Sn", 0.7653, 0.8344, 0.6457], ["O", 0.2178, 0.3159, 0.6462], ["O", 0.3661, 0.1874, 0.6351], ["Sn", 0.2659, 0.1756, 0.7926], ["O", 0.5658, 0.7686, 0.67], ["O", 0.1201, 0.2672, 0.2953], ["Sn", 0.7991, 0.5722, 0.6093], ["O", 0.7807, 0.9916, 0.6087], ["O", 0.396, 0.4105, 0.4179], ["O", 0.5992, 0.4252, 0.5967], ["O", 0.6559, 0.6469, 0.3262], ["O", 0.981, 0.1427, 0.5017], ["O", 0.7598, 0.3558, 0.5654], ["O", 0.8459, 0.6113, 0.5251], ["Sn", 0.2, 0.5738, 0.3097], ["O", 0.1959, 0.4661, 0.3762], ["O", 0.461, 0.7998, 0.7808], ["Sn", 0.0543, 0.7652, 0.7904], ["Sn", 0.4273, 0.6161, 0.5195], ["Ga", 0.7733, 0.6881, 0.3813], ["O", 0.045, 0.1883, 0.4025], ["Sn", 0.7247, 0.3804, 0.367], ["Ga", 0.6011, 0.8155, 0.7396], ["Ga", 0.1753, 0.3546, 0.8306], ["O", 0.0884, 0.1081, 0.5813], ["Ga", 0.8236, 0.1623, 0.736], ["Sn", 0.4335, 0.0451, 0.6437], ["O", 0.7759, 0.2922, 0.7519], ["O", 0.0393, 0.5448, 0.5091], ["Sn", 0.4646, 0.5957, 0.3764], ["Ga", 0.3879, 0.6923, 0.6457], ["O", 0.1855, 0.2109, 0.8544], ["O", 0.5526, 0.283, 0.4841], ["O", 0.0779, 0.4844, 0.7364], ["Ga", 0.9018, 0.4849, 0.7363], ["O", 0.5407, 0.2035, 0.3852], ["O", 0.5734, 0.57, 0.5013], ["O", 0.6322, 0.214, 0.6569], ["Ga", 0.3673, 0.4564, 0.2513], ["Sn", 0.6788, 0.5536, 0.2664], ["O", 0.7672, 0.6638, 0.6725], ["O", 0.495, 0.0921, 0.5693], ["O", 0.2291, 0.7827, 0.8041], ["O", 0.3876, 0.6415, 0.4417], ["Sn", 0.2662, 0.654, 0.7634], ["O", 0.5427, 0.9451, 0.4171], ["O", 0.8606, 0.4638, 0.6593], ["O", 0.2114, 0.8649, 0.5436], ["Ga", 0.2234, 0.9617, 0.4847], ["Ga", 0.3752, 0.8229, 0.3921], ["Ga", 0.8135, 0.2962, 0.629], ["O", 0.8212, 0.8656, 0.484], ["O", 0.7516, 0.723, 0.5843], ["O", 0.1829, 0.5802, 0.6317], ["Ga", 0.0537, 0.5189, 0.8518], ["O", 0.3986, 0.997, 0.4761], ["O", 0.4474, 0.0766, 0.7228], ["O", 0.1661, 0.0827, 0.4722], ["Sn", 0.2198, 0.2975, 0.3637], ["O", 0.2225, 0.5379, 0.8293], ["O", 0.8044, 0.0194, 0.4158], ["O", 0.4708, 0.2565, 0.7927], ["O", 0.3882, 0.4457, 0.3222], ["O", 0.1699, 0.1312, 0.7241], ["Sn", 0.1842, 0.2362, 0.5186], ["O", 0.3057, 0.7709, 0.6994], ["O", 0.49, 0.3982, 0.6956], ["Ga", 0.534, 0.4207, 0.4573], ["O", 0.1372, 0.7277, 0.3126], ["O", 0.6687, 0.39, 0.2968], ["O", 0.8954, 0.6069, 0.3576], ["O", 0.9223, 0.2694, 0.5757], ["O", 0.509, 0.0744, 0.8265], ["Ga", 0.9187, 0.1015, 0.5696], ["Ga", 0.041, 0.702, 0.527], ["O", 0.8871, 0.7779, 0.7827], ["Sn", 0.1751, 0.5333, 0.454], ["O", 0.9891, 0.3638, 0.4486], ["O", 0.7786, 0.8718, 0.7249], ["O", 0.5327, 0.5207, 0.2213], ["O", 0.2941, 0.932, 0.3763], ["Sn", 0.9726, 0.9799, 0.749], ["O", 0.8676, 0.6454, 0.2449], ["Sn", 0.8841, 0.3495, 0.5121], ["O", 0.2383, 0.1372, 0.3642], ["Ga", 0.4358, 0.4901, 0.7386], ["O", 0.0701, 0.8068, 0.4606], ["O", 0.2884, 0.2641, 0.2365], ["O", 0.0648, 0.6162, 0.9073], ["O", 0.413, 0.149, 0.28], ["O", 0.0065, 0.3346, 0.856], ["O", 0.4219, 0.5723, 0.5979], ["O", 0.7309, 0.4826, 0.749], ["O", 0.9783, 0.9462, 0.67], ["O", 0.2841, 0.5534, 0.2466], ["O", 0.9252, 0.2549, 0.6751], ["O", 0.0206, 0.6872, 0.7176], ["Ga", 0.5685, 0.2768, 0.5539], ["O", 0.0108, 0.4725, 0.284], ["Ga", 0.7548, 0.7038, 0.5147], ["Ga", 0.9634, 0.6005, 0.2875], ["O", 0.2239, 0.9363, 0.6514], ["O", 0.4138, 0.8611, 0.6139], ["Sn", 0.0868, 0.7779, 0.3829], ["O", 0.3678, 0.3106, 0.5469], ["O", 0.3286, 0.5531, 0.7081], ["O", 0.6543, 0.0089, 0.739], ["O", 0.5838, 0.6407, 0.7636], ["O", 0.8181, 0.2791, 0.3626], ["Sn", 0.1663, 0.0853, 0.6482], ["O", 0.7383, 0.1943, 0.4686], ["Ga", 0.654, 0.8815, 0.4485], ["Sn", 0.5984, 0.2932, 0.7243], ["O", 0.6868, 0.5034, 0.4134], ["O", 0.9459, 0.8522, 0.3853], ["Sn", 0.4153, 0.3907, 0.62], ["Ga", 0.879, 0.2066, 0.4109], ["Ga", 0.4917, 0.9764, 0.7686], ["O", 0.9449, 0.1319, 0.7724], ["O", 0.3924, 0.7138, 0.3413], ["Sn", 0.1409, 0.7327, 0.6557], ["Sn", 0.4094, 0.8856, 0.5368], ["O", 0.2987, 0.3686, 0.7788], ["Ga", 0.3743, 0.1091, 0.3484], ["Ga", 0.5618, 0.1212, 0.4438], ["O", 0.2968, 0.6846, 0.526], ["Sn", 0.9693, 0.0053, 0.4377], ["O", 0.1934, 0.6913, 0.4129], ["Ga", 0.7438, 0.6494, 0.7426], ["H", 0.0285, 0.2511, 0.2954], ["H", 0.1999, 0.2305, 0.2552], ["H", 0.5089, 0.2134, 0.2766], ["H", 0.3374, 0.2182, 0.2524], ["H", 0.925, 0.2573, 0.8435], ["H", 0.1582, 0.6767, 0.9158], ["H", 0.5455, 0.0594, 0.8574], ["H", 0.4942, 0.1939, 0.8131]]}, "definitions": "The barrier for holes is the channel's valence edge less the insulator's, and that for electrons is the insulator's conduction edge less the channel's. By our own rule, the glass's valence edge passes over one filled level for every 20 anions, which in oxides usually puts it 0.2 to 0.7 eV under the highest, and with nitrogen can put it further. Its conduction edge passes over up to as many empty levels that are spread over fewer than ten atoms.", "run_times": ["r²SCAN and HSE06 on the channel in our DFT code, 2 runs (3 to 12 atoms): 24 to 45 s each on 16 vCPUs (AMD EPYC, Intel Xeon).", "melt, quench and vibrations of the glass with PET-MAD, 6 runs (121 atoms): 1,995 to 3,324 s each on 4 vCPUs (AMD EPYC).", "r²SCAN relaxation of the glass in our DFT code, 6 runs (121 atoms): 168 to 764 s each on 16 vCPUs (AMD EPYC, Intel Xeon).", "levels of the glass in our DFT code, once with HSE06 and twice with dielectric-dependent PBE0, 6 runs (121 atoms): 390 to 684 s each on 16 vCPUs (AMD EPYC, Intel Xeon).", "melt and quench of the film with PET-MAD, 16 runs (144 atoms): 1,866 to 4,532 s each on 4 vCPUs (AMD EPYC).", "relaxation of the sheet on the film with PET-MAD and D3, 16 runs (180 atoms): 443 to 1,261 s each on 4 vCPUs (AMD EPYC).", "r²SCAN+rVV10 relaxation of the stack in our DFT code, 16 runs (180 atoms): 93 to 167 s each on 16 vCPUs (AMD EPYC, Intel Xeon)."]}